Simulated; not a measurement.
{"subject": "A step of wet etching: the Si–N bond of Si(NH₂)₂(OH)–NH₂, attacked in water by F⁻ with NH₄⁺, with 3 further water molecules", "context": "The cluster is a free molecule that stands for one site of silicon nitride, with no lattice to hold it. The etchant is met in ammonium fluoride. Clusters and etchants are crossed systematically, so this needn't be a workable etch, and one step's rate isn't a film's etch rate.", "cluster_smiles": "N[Si:1](N)(O)[NH2:2]", "etchant_smiles": "[F-:3].[NH4+]", "numbered_atoms": "1 is the centre, 2 leaves it, and 3 or an atom like it attacks. Protons on N, O, S and halogens are free to move, so the names are of the starting forms.", "total_charge": 0, "method": {"search": "A learned potential (OrbMol-v2), with a correction for the solvent that we fitted to DFT, searched at random for the complexes, intermediates and saddles, with protons passing directly or by way of the other molecules. It kept only paths on which the named etchant breaks the named bond, though a water may bind the centre too, and which leave the cluster's other bonds whole. So an attack by another of the molecules, on another bond or on a capping group may be faster. Most of that search ran on a quicker network that we taught to copy the potential, which then refined the lowest. All structures are closed shells, so no path by way of radicals, or of the solid's own electrons and holes, was searched.", "structures_and_vibrations": "B3LYP-D4 in PySCF, in a C-PCM continuum of water with SMD's radii (but at least 2 Å for metals), then converged the lowest candidates, followed each saddle downhill to both its ends by relaxations in short steps, and gave the vibrations, by differences of its forces. Its basis is def2-SVP on H to F, and def2-TZVP on heavier atoms without the main groups' f functions, with diffuse functions on N, chalcogens and halogens. Every structure, vibration and energy here is from DFT or beyond. ", "energies": "Final energies are single points by PySCF, in the def2-TZVPD basis with density fitting, in SMD's continuum of water at 25 °C, with SMD18's radii for Br and I and at least 2 Å for each metal. Elements past Kr have def2's scalar-relativistic core potentials, and there is no other relativity, no spin–orbit coupling and no counterpoise correction. The second continuum is C-PCM, with 1.2 times the van der Waals radii (1.32 Å for H, and at least 2.4 Å for metals) and no surface tensions. The values in a vacuum are on the same structures. There most ions with two or more negative charges don't bind their last electrons, which only the basis holds in. CCSD(T) is a composite estimate of its basis limit in a vacuum, with ωB97M-V's solvation energy added: Hartree–Fock in quadruple zeta, MP2's correlation extrapolated from triple and quadruple zeta (both by PySCF), and Psi4's DLPNO-CCSD(T) less its local MP2 in triple zeta, with its normal cut-offs, but for a tight one on pairs and looser ones on triples. The bases are jun-cc-pV(n+d)Z for H, B to F and Al to Cl, cc-pwCVnZ for the d block, and aug-cc-pwCVnZ less its highest diffuse shell for the heavier p block, with core potentials from Cu on. The d block's outer cores and the heavier p block's d shells are correlated, and other cores are frozen. On 14 small reactions of ours, the local approximation was 0.014 eV (0.6% of their mean size) from canonical CCSD(T) on average, and at most 0.04 eV (3%), and bound every complex a little too weakly.", "charges_and_bond_orders": "Charges, Wiberg's bond orders (both in intrinsic atomic orbitals) and frontier levels are ωB97M-V's in SMD. Atoms are numbered by their lines in that point's own structure, and angles are in degrees.", "free_energies": "A free energy adds to each method's energy the zero-point and thermal terms of a rigid rotor and harmonic oscillator, with Grimme's free-rotor entropy for soft modes, at 1 mol/L. Each state is the lowest arrangement that was found for it, with no symmetry number or entropy of conformers, so values are for one bond. Changes of conformer and of hydrogen bonds, the moves of protons away from an intermediate's centre or within the reactants' and products' complexes, and a metal's uptake of water are all taken to be fast.", "barriers_and_rates": "The barrier is the largest rise in free energy along the path, from the separate reactants, their complex, or any intermediate that is reached before that rise's top. B3LYP-D4, with estimated thermal terms, judges which minima off the path are so reached. But where such a minimum seemed deep enough to raise the barrier, and its way in lay within about 30 kJ/mol of that top, ωB97M-V at 25 °C settles it for all methods. Every method's barrier is along the path that is lowest by ωB97M-V, which needn't be its own lowest. Rates are Eyring's, with no tunnelling or recrossing. The continuum is that of pure water at 25 °C at every temperature, which is a rough stand-in for a hot or concentrated bath, and its own entropy is counted in the energy. Bringing molecules together costs a gas's entropy here, so a barrier from the separate reactants probably grows too fast with temperature, by roughly 15 kJ/mol in 100 K, and these rates give no reliable activation energy."}, "known_errors": "These calculations missed their check against measurements, in every method. On 31 measured rates of molecules in water, ωB97M-V's barriers are 13 kJ/mol (17%) off on average, which is over a hundredfold in rate. It orders 49 of 53 clearly different pairs of molecules' rates rightly, but its differences are about as far off as the measured ones are large. Against 19 etch rates of Si, Ge and their compounds, each taken as one site's barrier, it's 27 kJ/mol (30%) off, and orders only 16 of 21 clear pairs rightly, so it doesn't predict selectivities. Its 22 activation energies are 30 kJ/mol (51%) too low on average. No molecule tested an oxidation, fluoride's attack on Si, or any bond of Si or Ge but Si–O, and nothing tested HfO₂, ZrO₂, a low-k film or any III–V compound but AlN. For Si–N bonds, ωB97M-V's barriers are 38 kJ/mol (40%) too low on average against six etch rates of silicon nitride, and they wrongly make it faster than silica in dilute HF. In our own tests, three new searches in place of the one, with an earlier and less thorough way of following them up, moved 102 barriers by 4 kJ/mol (6%) on average, 13 of them by over 10, and by at most 26. Converging and vibrating the structures again in a triple-zeta basis on every atom moved 21 smaller cases' barriers by 1.2 kJ/mol (1.4%) on average, and by at most 4. The forces leave out the grid's response. Adding it, on a finer grid, moved 34 structures' free energies by 0.3 kJ/mol on average (0.4% of a typical barrier), and by at most 3.", "separate_reactants": {"about": "The zero of every level is the cluster alone at 1 mol/L, and the etchant together with its waters at 1 mol/L, each in the continuum. That leaves out the coming together of F⁻ and NH₄⁺ from a dilute bath, whose free energy is −6 kJ/mol by ωB97M-V at 1 mol/L, from three waters round each. The etchant's waters are arranged as in a further search, for forms with fewer hydrogen bonds, whose softer vibrations lower the free energy. ", "cluster": {"centre": "Si2", "centre's_charge": 1.79, "centre's_neighbours": [{"atoms": "Si2–N4", "group": "NH₂, which leaves", "length_ang": 1.707, "bond_order": 0.83, "charge": -1.06, "hydrogen_bonds_accepted": 0}, {"atoms": "Si2–N1", "group": "NH₂", "length_ang": 1.719, "bond_order": 0.8, "charge": -1.07, "hydrogen_bonds_accepted": 0, "angle_from_the_leaving_atom": 105}, {"atoms": "Si2–N3", "group": "NH₂", "length_ang": 1.716, "bond_order": 0.8, "charge": -1.06, "hydrogen_bonds_accepted": 0, "angle_from_the_leaving_atom": 106}, {"atoms": "Si2–O5", "group": "OH", "length_ang": 1.669, "bond_order": 0.7, "charge": -0.93, "hydrogen_bonds_accepted": 0, "angle_from_the_leaving_atom": 119}], "highest_filled_eV": -9.306, "lowest_empty_eV": 0.772}, "etchant_with_its_waters": {"molecules": "F⁻ + NH₄⁺ + 3 H₂O", "highest_filled_eV": -11.274, "imaginary_modes_counted_as_real_per_cm": ["50i", "33i", "23i", "15i"]}}, "mechanism": "associative: the centre takes a new group, and the bond breaks afterwards", "lowest_path_found": [{"point": "the reactants' complex", "molecules": "SiH₇N₃O + F⁻ + NH₄⁺ + 3 H₂O", "free_energy_at_25_C_kJ_per_mol": {"ωB97M-V": 23.6, "PBE0-D3(BJ)": 12.9, "r²SCAN-D4": 13.9, "LC-ωPBE-D3(BJ)": 25.0, "CCSD(T)": 27.1, "ωB97M-V in C-PCM": 19.5}, "energy_without_thermal_terms_by_ωB97M-V_kJ_per_mol": -52.2, "centre": "Si2", "centre's_charge": 1.8, "centre's_neighbours": [{"atoms": "Si2–N5", "group": "NH₂, which leaves", "length_ang": 1.712, "bond_order": 0.82, "charge": -1.06, "hydrogen_bonds_accepted": 0}, {"atoms": "Si2–N1", "group": "NH₂", "length_ang": 1.742, "bond_order": 0.74, "charge": -1.04, "hydrogen_bonds_accepted": 1, "angle_from_the_leaving_atom": 120}, {"atoms": "Si2–N3", "group": "NH₂", "length_ang": 1.729, "bond_order": 0.77, "charge": -1.03, "hydrogen_bonds_accepted": 1, "angle_from_the_leaving_atom": 109}, {"atoms": "Si2–O4", "group": "OH", "length_ang": 1.643, "bond_order": 0.77, "charge": -0.95, "hydrogen_bonds_accepted": 0, "angle_from_the_leaving_atom": 103}], "imaginary_modes_counted_as_real_per_cm": ["40i"]}, {"point": "saddle 1", "what": "Between the two ends of its descents, Si2–F6 forms.", "unstable_mode_per_cm": "141i", "that_mode_mostly_changes": ["Si2–F6"], "free_energy_at_25_C_kJ_per_mol": {"ωB97M-V": 42.1, "PBE0-D3(BJ)": 46.0, "r²SCAN-D4": 39.3, "LC-ωPBE-D3(BJ)": 47.3, "CCSD(T)": 46.9, "ωB97M-V in C-PCM": 45.3}, "energy_without_thermal_terms_by_ωB97M-V_kJ_per_mol": -20.8, "centre": "Si2", "centre's_charge": 1.8, "centre's_neighbours": [{"atoms": "Si2–N5", "group": "NH₃, which leaves", "length_ang": 1.872, "bond_order": 0.5, "charge": -0.78, "hydrogen_bonds_accepted": 0}, {"atoms": "Si2–N1", "group": "NH₂", "length_ang": 1.703, "bond_order": 0.84, "charge": -1.04, "hydrogen_bonds_accepted": 0, "angle_from_the_leaving_atom": 109}, {"atoms": "Si2–N3", "group": "NH₂", "length_ang": 1.698, "bond_order": 0.85, "charge": -1.04, "hydrogen_bonds_accepted": 0, "angle_from_the_leaving_atom": 110}, {"atoms": "Si2–O4", "group": "OH", "length_ang": 1.653, "bond_order": 0.74, "charge": -0.97, "hydrogen_bonds_accepted": 0, "angle_from_the_leaving_atom": 99}, {"atoms": "Si2–F6", "group": "F", "length_ang": 2.312, "bond_order": 0.16, "charge": -0.64, "hydrogen_bonds_accepted": 3, "angle_from_the_leaving_atom": 76}], "other_imaginary_modes_counted_as_real_per_cm": ["17i"]}, {"point": "intermediate 1", "what": "an adduct", "molecules": "SiH₈N₃OF + NH₃ + 3 H₂O", "free_energy_at_25_C_kJ_per_mol": {"ωB97M-V": -8.9, "PBE0-D3(BJ)": -9.4, "r²SCAN-D4": -14.4, "LC-ωPBE-D3(BJ)": -4.3, "CCSD(T)": -9.4, "ωB97M-V in C-PCM": -11.0}, "energy_without_thermal_terms_by_ωB97M-V_kJ_per_mol": -83.4, "note": "It's the same molecule as intermediate 2, but for its conformer and any protons away from the centre, with a like group named as the one that leaves. So no saddle need be crossed between them.", "centre": "Si2", "centre's_charge": 1.81, "centre's_neighbours": [{"atoms": "Si2–N5", "group": "NH₃, which leaves", "length_ang": 2.022, "bond_order": 0.39, "charge": -0.77, "hydrogen_bonds_accepted": 0}, {"atoms": "Si2–N1", "group": "NH₂", "length_ang": 1.72, "bond_order": 0.81, "charge": -1.05, "hydrogen_bonds_accepted": 0, "angle_from_the_leaving_atom": 88}, {"atoms": "Si2–N3", "group": "NH₂", "length_ang": 1.753, "bond_order": 0.73, "charge": -1.02, "hydrogen_bonds_accepted": 1, "angle_from_the_leaving_atom": 88}, {"atoms": "Si2–O4", "group": "OH", "length_ang": 1.684, "bond_order": 0.67, "charge": -0.88, "hydrogen_bonds_accepted": 2, "angle_from_the_leaving_atom": 85}, {"atoms": "Si2–F6", "group": "F", "length_ang": 1.709, "bond_order": 0.5, "charge": -0.65, "hydrogen_bonds_accepted": 0, "angle_from_the_leaving_atom": 179}], "imaginary_modes_counted_as_real_per_cm": ["8i"]}, {"point": "saddle 2", "what": "Between the two ends of its descents, Si2–N5 breaks.", "unstable_mode_per_cm": "55i", "that_mode_mostly_changes": ["Si2–N5"], "free_energy_at_25_C_kJ_per_mol": {"ωB97M-V": 11.3, "PBE0-D3(BJ)": 12.6, "r²SCAN-D4": 7.9, "LC-ωPBE-D3(BJ)": 23.8, "CCSD(T)": 12.5, "ωB97M-V in C-PCM": 3.0}, "energy_without_thermal_terms_by_ωB97M-V_kJ_per_mol": -54.7, "centre": "Si2", "centre's_charge": 1.89, "centre's_neighbours": [{"atoms": "Si2–N5", "group": "NH₃, which leaves", "length_ang": 3.021, "bond_order": 0.07, "charge": -0.85, "hydrogen_bonds_accepted": 0}, {"atoms": "Si2–N1", "group": "NH₂", "length_ang": 1.704, "bond_order": 0.82, "charge": -1.06, "hydrogen_bonds_accepted": 0, "angle_from_the_leaving_atom": 80}, {"atoms": "Si2–N3", "group": "NH₂", "length_ang": 1.726, "bond_order": 0.76, "charge": -1.03, "hydrogen_bonds_accepted": 1, "angle_from_the_leaving_atom": 74}, {"atoms": "Si2–O4", "group": "OH", "length_ang": 1.627, "bond_order": 0.78, "charge": -0.92, "hydrogen_bonds_accepted": 1, "angle_from_the_leaving_atom": 78}, {"atoms": "Si2–F6", "group": "F", "length_ang": 1.637, "bond_order": 0.58, "charge": -0.61, "hydrogen_bonds_accepted": 0, "angle_from_the_leaving_atom": 175}]}, {"point": "the products' complex", "molecules": "SiH₇N₂O₂F + 2 NH₃ + 2 H₂O", "free_energy_at_25_C_kJ_per_mol": {"ωB97M-V": -47.9, "PBE0-D3(BJ)": -47.5, "r²SCAN-D4": -55.2, "LC-ωPBE-D3(BJ)": -41.5, "CCSD(T)": -47.9, "ωB97M-V in C-PCM": -55.3}, "energy_without_thermal_terms_by_ωB97M-V_kJ_per_mol": -125.3, "centre": "Si2", "centre's_charge": 1.85, "centre's_neighbours": [{"atoms": "Si2–N5", "group": "NH₃, which leaves", "length_ang": 3.876, "bond_order": 0, "charge": -0.83, "hydrogen_bonds_accepted": 1}, {"atoms": "Si2–N1", "group": "NH₂", "length_ang": 1.744, "bond_order": 0.74, "charge": -1.02, "hydrogen_bonds_accepted": 1}, {"atoms": "Si2–N3", "group": "NH₃", "length_ang": 1.958, "bond_order": 0.43, "charge": -0.78, "hydrogen_bonds_accepted": 0}, {"atoms": "Si2–O4", "group": "OH", "length_ang": 1.683, "bond_order": 0.69, "charge": -0.93, "hydrogen_bonds_accepted": 0}, {"atoms": "Si2–F6", "group": "F", "length_ang": 1.721, "bond_order": 0.49, "charge": -0.66, "hydrogen_bonds_accepted": 0}, {"atoms": "Si2–O10", "group": "OH", "length_ang": 1.669, "bond_order": 0.7, "charge": -0.92, "hydrogen_bonds_accepted": 1}]}], "barrier": {"at_25_C_kJ_per_mol": {"ωB97M-V": 42.1, "PBE0-D3(BJ)": 46.0, "r²SCAN-D4": 39.3, "LC-ωPBE-D3(BJ)": 47.3, "CCSD(T)": 46.9, "ωB97M-V in C-PCM": 45.3}, "range_over_the_methods_kJ_per_mol": 8.0, "that_range_as_percent_of_ωB97M-V's_barrier": 19, "by_ωB97M-V_it_runs": "from the separate reactants to saddle 1", "its_parts_by_ωB97M-V_kJ_per_mol": {"energy_in_a_vacuum": -91.8, "the_continuum": 71.0, "zero_point_energy": 10.2, "thermal_enthalpy": -0.5, "minus_T_times_entropy": 53.2}, "the_same_rise_by_the_structures'_B3LYP-D4_kJ_per_mol": 52.4}, "rates": [{"celsius": 25, "barrier_by_ωB97M-V_kJ_per_mol": 42.1, "log10_of_the_rate_per_second_with_1_mol_per_L_of_etchant_with_its_parts_together": {"ωB97M-V": 5.4, "PBE0-D3(BJ)": 4.7, "r²SCAN-D4": 5.9, "LC-ωPBE-D3(BJ)": 4.5, "CCSD(T)": 4.6, "ωB97M-V in C-PCM": 4.9}}, {"celsius": 80, "barrier_by_ωB97M-V_kJ_per_mol": 52.1, "log10_of_the_rate_per_second_with_1_mol_per_L_of_etchant_with_its_parts_together": {"ωB97M-V": 5.2, "PBE0-D3(BJ)": 4.6, "r²SCAN-D4": 5.6, "LC-ωPBE-D3(BJ)": 4.4, "CCSD(T)": 4.4, "ωB97M-V in C-PCM": 4.7}}], "other_minima": [{"point": "intermediate 2", "what": "an adduct", "molecules": "SiH₈N₃OF + NH₃ + 3 H₂O", "free_energy_at_25_C_kJ_per_mol": {"ωB97M-V": -6.8, "PBE0-D3(BJ)": -7.9, "r²SCAN-D4": -12.5, "LC-ωPBE-D3(BJ)": -2.3, "CCSD(T)": -7.1, "ωB97M-V in C-PCM": -11.1}, "energy_without_thermal_terms_by_ωB97M-V_kJ_per_mol": -82.7, "note": "It's the same molecule as intermediate 1, but for its conformer and any protons away from the centre, with a like group named as the one that leaves. So no saddle need be crossed between them.", "centre": "Si2", "centre's_charge": 1.81, "centre's_neighbours": [{"atoms": "Si2–N5", "group": "NH₂, which leaves", "length_ang": 1.758, "bond_order": 0.72, "charge": -1.01, "hydrogen_bonds_accepted": 1}, {"atoms": "Si2–N1", "group": "NH₂", "length_ang": 1.72, "bond_order": 0.81, "charge": -1.05, "hydrogen_bonds_accepted": 0, "angle_from_the_leaving_atom": 125}, {"atoms": "Si2–N3", "group": "NH₃", "length_ang": 2.021, "bond_order": 0.4, "charge": -0.77, "hydrogen_bonds_accepted": 0, "angle_from_the_leaving_atom": 88}, {"atoms": "Si2–O4", "group": "OH", "length_ang": 1.681, "bond_order": 0.67, "charge": -0.89, "hydrogen_bonds_accepted": 2, "angle_from_the_leaving_atom": 116}, {"atoms": "Si2–F6", "group": "F", "length_ang": 1.709, "bond_order": 0.5, "charge": -0.66, "hydrogen_bonds_accepted": 0, "angle_from_the_leaving_atom": 92}]}], "net_reaction": {"about": "That bond's reaction with the neutral reagent, between separate molecules in the continuum with no explicit water, each at 1 mol/L but for water, which is pure. Against eight measured equilibria, ωB97M-V's net reactions are 28 kJ/mol (109%) too favourable for the four in which HF replaces a borate's OH, and 6 (47%) off on average for the rest. Against the NBS tables (Wagman et al., J. Phys. Chem. Ref. Data 11, Suppl. 2, 1982), ωB97M-V in SMD hydrates a lone HF 14 kJ/mol (43%) too weakly, and a water 4 kJ/mol (16%) too strongly, which by itself makes the side with HF too high.", "smiles": "F + N[Si](N)(N)O >> N + N[Si](N)(O)F", "free_energy_at_25_C_kJ_per_mol": {"ωB97M-V": -93.7, "PBE0-D3(BJ)": -89.7, "r²SCAN-D4": -97.8, "LC-ωPBE-D3(BJ)": -90.5, "CCSD(T)": -92.8, "ωB97M-V in C-PCM": -95.4}, "energy_without_thermal_terms_by_ωB97M-V_kJ_per_mol": -90.4}, "other_saddles_or_held_points": {"about": "These are the structures' own B3LYP-D4 energies, with no thermal terms, above the reactants' complex. None is on the paths above.", "list": [{"between": ["intermediate 2", "an adduct"], "is_a_saddle": true, "energy_kJ_per_mol": 10.6, "changing_bonds_ang": ["O–H 1.32", "N–H 1.19"]}, {"between": ["the products' complex", "an adduct"], "is_a_saddle": true, "energy_kJ_per_mol": 20.1, "changing_bonds_ang": ["Si–N 2.46"]}, {"between": ["intermediate 1", "an adduct"], "is_a_saddle": true, "energy_kJ_per_mol": 24.2, "changing_bonds_ang": ["O–H 1.18", "O–H 1.25"]}, {"between": ["the products' complex", "an adduct"], "is_a_saddle": true, "energy_kJ_per_mol": 24.3, "changing_bonds_ang": ["Si–N 2.62"]}, {"between": ["an adduct", "an adduct"], "is_a_saddle": true, "energy_kJ_per_mol": 25.9, "changing_bonds_ang": ["N–H 1.32", "N–H 1.29"]}, {"between": ["intermediate 2", "an adduct"], "is_a_saddle": true, "energy_kJ_per_mol": 38.0, "changing_bonds_ang": ["N–H 1.31", "N–H 1.29"]}, {"between": ["intermediate 1", "an adduct"], "is_a_saddle": true, "energy_kJ_per_mol": 40.0, "changing_bonds_ang": ["N–H 1.25", "O–H 1.27"]}, {"between": ["the reactants' complex", "an adduct"], "is_a_saddle": true, "energy_kJ_per_mol": 45.0, "changing_bonds_ang": ["Si–F 2.33"]}, {"between": ["the reactants' complex", "intermediate 2"], "is_a_saddle": true, "energy_kJ_per_mol": 53.0, "changing_bonds_ang": ["Si–F 2.55"]}, {"between": ["the reactants' complex", "an adduct"], "is_a_saddle": true, "energy_kJ_per_mol": 55.0, "changing_bonds_ang": ["Si–F 2.48"]}]}, "starts_in_the_search": 8573, "series": ["Si–NH₂, with NH₂ or OH on the centre, in which what changes is the number of OH groups on the centre", "Si(NH₂)₂(OH)–NH₂ with each etchant"], "structures_ang": {"the separate cluster": ["N 0.001 1.604 -0.238", "Si 0.127 -0.075 0.105", "N -1.036 -0.932 1.031", "N 0.137 -0.829 -1.426", "O 1.470 -0.211 1.086", "H -0.708 1.931 -0.892", "H 0.132 2.283 0.509", "H -1.070 -0.804 2.040", "H -1.974 -1.060 0.658", "H 0.073 -1.840 -1.516", "H 0.624 -0.414 -2.216", "H 2.225 0.349 0.857"], "the reactants' complex": ["N 1.382 0.283 1.725", "Si 1.808 0.888 0.149", "N 2.005 -0.548 -0.794", "O 0.573 1.856 -0.337", "N 3.186 1.884 -0.056", "F -1.791 0.791 -0.577", "N -1.244 -0.941 1.401", "O -0.535 -1.082 -2.032", "O -3.975 2.161 -1.022", "O -0.958 -3.212 -0.370", "H 2.040 -0.375 2.148", "H 1.159 0.995 2.423", "H 2.058 -1.440 -0.304", "H 2.688 -0.534 -1.550", "H -0.345 1.476 -0.402", "H 4.110 1.507 0.149", "H 3.140 2.868 0.202", "H -1.827 -0.983 2.242", "H -0.275 -0.607 1.639", "H -1.633 -0.258 0.705", "H -1.194 -1.873 0.946", "H -1.090 -0.393 -1.593", "H 0.374 -0.888 -1.688", "H -3.900 2.966 -0.489", "H -3.137 1.658 -0.841", "H -0.849 -2.513 -1.066", "H -1.768 -3.688 -0.610"], "saddle 1": ["N -0.647 0.938 1.085", "Si -0.836 -0.435 0.096", "N -0.814 -2.079 0.516", "O -2.371 -0.284 -0.501", "N 0.136 -0.178 -1.483", "F 1.372 -0.672 0.737", "N -3.086 2.180 -1.407", "O 2.785 1.496 0.143", "O 2.343 -2.229 -1.140", "O 1.585 -1.195 3.317", "H -1.480 1.421 1.414", "H 0.145 1.060 1.706", "H -0.059 -2.506 1.041", "H -1.692 -2.586 0.590", "H -2.652 0.628 -0.832", "H 0.662 0.704 -1.471", "H 0.831 -0.925 -1.646", "H -3.915 2.182 -2.007", "H -0.484 -0.148 -2.300", "H -3.279 2.829 -0.640", "H -2.328 2.595 -1.955", "H 2.257 0.699 0.393", "H 2.166 2.235 0.241", "H 2.109 -1.703 -0.335", "H 3.190 -1.867 -1.439", "H 1.534 -0.999 2.349", "H 2.529 -1.162 3.527"], "intermediate 1": ["N -1.478 -0.857 2.183", "Si -1.089 -0.452 0.557", "N -1.802 -1.183 -0.868", "O 0.242 0.539 0.274", "N 0.254 -1.963 0.564", "F -2.200 0.846 0.527", "N -0.028 3.188 -0.164", "O 2.321 0.436 2.067", "O 2.072 0.107 -1.694", "O -0.295 -0.469 -3.180", "H -1.150 -1.683 2.672", "H -2.255 -0.411 2.660", "H -2.752 -0.880 -1.079", "H -1.753 -2.195 -0.973", "H 1.575 0.484 1.422", "H -0.160 -2.884 0.739", "H 0.749 -2.027 -0.330", "H 0.974 -1.821 1.279", "H 0.870 3.608 -0.413", "H -0.378 3.702 0.647", "H -0.669 3.388 -0.936", "H 3.117 0.441 1.516", "H 0.070 1.530 0.129", "H 1.448 0.229 -0.934", "H 2.573 -0.694 -1.481", "H 0.588 -0.283 -2.799", "H -0.843 -0.694 -2.383"], "saddle 2": ["N -1.078 2.531 -0.771", "Si -0.167 1.326 -1.561", "N 1.558 1.356 -1.606", "O -0.795 -0.138 -1.224", "N 0.733 0.903 1.292", "F -0.521 1.602 -3.135", "N -2.411 -0.561 1.428", "O 2.763 -1.233 -1.600", "O -0.456 -2.312 2.142", "O 0.496 -2.366 -0.380", "H -1.111 3.459 -1.188", "H -0.997 2.597 0.241", "H 1.960 1.882 -2.383", "H 2.008 1.641 -0.737", "H 2.366 -0.329 -1.671", "H 1.467 1.471 1.722", "H -0.053 0.913 1.944", "H 1.080 -0.058 1.280", "H -2.538 0.272 2.007", "H -3.336 -0.978 1.306", "H 0.205 -2.404 0.573", "H 2.067 -1.736 -1.130", "H -2.093 -0.245 0.506", "H -1.198 -1.645 1.957", "H 0.150 -1.859 2.749", "H 0.148 -3.170 -0.794", "H -0.248 -0.922 -0.966"], "the products' complex": ["N 1.543 1.865 -0.411", "Si 0.874 0.704 0.705", "N -0.890 1.525 0.485", "O 0.692 1.027 2.347", "N 1.686 -2.929 -0.373", "F 2.418 -0.018 0.945", "N -2.872 -0.190 1.804", "O 0.836 0.930 -3.049", "O -1.290 -0.743 -2.137", "O 0.200 -0.703 0.113", "H 2.555 1.976 -0.409", "H 1.101 2.777 -0.510", "H -0.937 2.474 0.867", "H -1.170 1.589 -0.498", "H -2.107 -0.249 -1.977", "H 2.072 -3.359 0.471", "H -0.814 -0.741 -1.266", "H 1.132 -3.650 -0.841", "H -1.625 0.957 0.971", "H -2.409 -0.720 2.546", "H 1.449 0.741 2.878", "H 1.125 1.240 -2.154", "H -3.695 0.244 2.227", "H 0.807 -1.499 -0.026", "H 0.060 0.363 -2.854", "H -3.220 -0.879 1.132", "H 2.481 -2.729 -0.986"], "intermediate 2": ["N -2.614 0.348 -0.617", "Si -0.980 -0.192 -0.623", "N -0.432 1.649 -1.251", "O -0.018 0.135 0.716", "N -0.144 -0.846 -2.023", "F -1.410 -1.753 -0.076", "N 0.380 -1.690 2.671", "O -0.584 2.392 2.161", "O 2.627 0.858 0.277", "O 2.621 -1.112 -1.726", "H -2.936 1.234 -0.994", "H -3.378 -0.300 -0.455", "H -0.837 1.918 -2.153", "H 0.585 1.720 -1.349", "H -1.540 2.368 2.315", "H -0.435 -1.788 -2.283", "H 0.084 -0.594 1.415", "H -0.120 -0.278 -2.870", "H -0.704 2.370 -0.577", "H 0.832 -2.541 2.327", "H -0.483 -1.985 3.134", "H -0.397 1.567 1.649", "H 0.989 -1.310 3.400", "H 2.788 0.192 -0.427", "H 1.686 0.684 0.508", "H 1.623 -1.058 -1.799", "H 2.797 -1.987 -1.350"]}, "run_times": ["search by a learned potential (OrbMol-v2) plus a model of solvation (27 atoms): 963 s on 32 vCPUs (AMD EPYC).", "convergence of saddles, with the descents to their ends, by B3LYP-D4 in C-PCM water, in PySCF, 12 runs (27 atoms): 262 to 899 s each on 8 vCPUs (AMD EPYC, Intel Xeon).", "relaxation of the lowest candidates by B3LYP-D4 in C-PCM water, in PySCF, 4 runs (27 atoms): 264 to 608 s each on 8 vCPUs (AMD EPYC, Intel Xeon).", "vibrations by B3LYP-D4 in C-PCM water, in PySCF, 6 runs (27 atoms): 497 to 1,020 s each on 16 vCPUs (AMD EPYC, Intel Xeon).", "def2-TZVPD single points in PySCF, in four functionals in SMD water, and in ωB97M-V also in C-PCM and a vacuum, 17 runs (2 to 27 atoms): 11 to 957 s each on 4 vCPUs (AMD EPYC, Intel Xeon).", "search by a learned potential (OrbMol-v2) plus a model of solvation, 3 runs (12 to 15 atoms): 99 to 397 s each on 16 vCPUs (AMD EPYC).", "relaxation of the lowest candidates by B3LYP-D4 in C-PCM water, in PySCF, 9 runs (2 to 15 atoms): 12 to 224 s each on 4 vCPUs (AMD EPYC, Intel Xeon).", "vibrations by B3LYP-D4 in C-PCM water, in PySCF, 5 runs (2 to 15 atoms): 7 to 250 s each on 4 vCPUs (AMD EPYC).", "search by a learned potential (OrbMol-v2) plus a model of solvation, 3 runs (2 to 10 atoms): 11 to 41 s each on 4 vCPUs (AMD EPYC)."]}